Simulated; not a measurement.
{"formula": "TlTbSe2", "space_group": "R-3m", "property": "lattice thermal conductivity", "of": {"temperature_K": 300}, "method": {"name": "the phonons' Boltzmann equation with three-phonon, four-phonon and isotope scattering, and wave-like tunnelling between branches, on forces from r²SCAN+rVV10", "program": "Our DFT code, phono3py 4.13 and FourPhonon 1.3, with our own scripts for the force constants", "known_error": "In our test of r²SCAN near 300 K on 44 crystals that are bonded in three dimensions, it lay typically 13% above single crystals' measured values and 50% above polycrystals', and one in ten was off by a factor of 2."}, "notes": ["The crystal is taken as perfectly ordered, and any mixing of its elements on one kind of site, as in a solid solution, would usually lower the conductivity, and greatly if their masses differ widely.", "The conductivity is a mean over directions, for the perfect lattice as it is at 0 K, whether or not that survives to this temperature.", "The force constants were fitted to the forces in 108 randomly displaced supercells, with Born charges found by perturbation theory in our DFT code with r²SCAN.", "The strongest bonds set the cubic forces' share, which says little of a loosely held atom.", "The carriers' medians are weighted by the heat that each mode carries, and that of the free path needn't be the product of the other two. These medians follow whichever modes still carry the heat, so more scattering can raise them.", "Branches are counted from the lowest at each wavevector.", "The phonons' mesh has 3,969 wavevectors, and a listed mode's share of the heat is that of all its equivalent wavevectors together. The modes nearest Γ also stand for the longer waves that the mesh misses, so their shares, and those of the lowest frequencies, depend on the mesh. The four-phonon rates are sampled at random, so the lifetime and share of a mode that is scattered mostly that way can be far off.", "Tunnelling between branches is in the conductivity, and is left out of the shares of the heat and of the medians.", "The 4f levels of Tb, which scatter phonons and hold heat in a real crystal, are left out.", "Wavevectors q are in the reciprocal axes of the conventional cell.", "The vibrations are calculated without spin–orbit coupling, which can shift them with such heavy atoms.", "Our tests of these vibrations against measurement had no crystal with a partly filled 4f shell in the core.", "The remaining notes are on the crystal's structure and ground state.", "Tb is calculated as trivalent, with its 4f electrons held in the core, so their moment and levels are left out. Its PAW file is pslibrary's, regenerated with an added f projector that was set by agreement with VASP.", "The gap in r²SCAN+rVV10 is typically 20 to 30% too narrow, by our tests.", "The ground state's values with spin–orbit coupling are our DFT code's without it, plus the changes that VASP finds in r²SCAN, since our DFT code can't add it with our PAW files that hold 4f electrons in the core."], "caution": "Some of these results are doubtful; see the notes after them.", "structure": {"cell": {"a": 4.147, "c": 23.076}, "sites": [["Tl", "3a", 0, 0, 0], ["Tb", "3b", 0, 0, 0.5], ["Se", "6c", 0, 0, 0.2356]], "relaxed_in": "r²SCAN+rVV10", "starting_structure": "a calculated one from the Materials Project"}, "values": {"conductivity_W_per_m_K": 1.6, "conductivity_by_axis_W_per_m_K": {"a": 1.7, "b": 1.7, "c": 1.3}, "isotopically_pure_conductivity_W_per_m_K": 1.6, "conductivity_in_100_nm_grains_W_per_m_K": 1.2, "conductivity_by_axis_within_one_100_nm_grain_W_per_m_K": {"a": 1.4, "b": 1.4, "c": 0.83}, "frequency_below_which_heat_is_carried_in_100_nm_grains_cm-1": {"50%": 57, "90%": 148}, "percent_of_heat_by_the_lowest_three_branches_in_100_nm_grains": 43, "lattice_thermal_diffusivity_mm2_per_s": 1.1, "isochoric_heat_capacity_MJ_per_m3_K": 1.41, "heat_carriers": {"median_free_path_nm": 9.4, "median_speed_km_per_s": 1.6, "median_lifetime_ps": 7.0, "percent_of_heat_capacity_that_carries_half_the_heat": 2.3}, "frequency_below_which_heat_is_carried_cm-1": {"50%": 37, "90%": 143}, "percent_of_heat_by_frequency_cm-1": {"0 to 20": 31, "20 to 40": 20, "40 to 60": 13, "60 to 80": 10, "80 to 100": 9, "100 to 120": 1, "120 to 140": 5, "140 to 160": 8, "over 160": 3}, "percent_of_heat_by_branch": {"1": 21, "2": 16, "3": 18, "4": 8, "5": 12, "6": 9, "7 to 12": 16}, "modes_that_carry_the_most_heat": [{"branch": 3, "at": "q = (1/21, 0, 0)", "equivalent_wavevectors": 6, "frequency_cm-1": 15, "speed_km_per_s": 3.3, "lifetime_ps": 62, "percent_of_heat": 4.2}, {"branch": 1, "at": "q = (0, 1/21, 1/3)", "equivalent_wavevectors": 6, "frequency_cm-1": 11, "speed_km_per_s": 1.8, "lifetime_ps": 180, "percent_of_heat": 3.4}, {"branch": 3, "at": "q = (0, 0, 1/3)", "equivalent_wavevectors": 2, "frequency_cm-1": 15, "speed_km_per_s": 3.2, "lifetime_ps": 120, "percent_of_heat": 3.2}, {"branch": 2, "at": "q = (1/21, 0, 1/3)", "equivalent_wavevectors": 6, "frequency_cm-1": 12, "speed_km_per_s": 1.9, "lifetime_ps": 140, "percent_of_heat": 2.9}, {"branch": 2, "at": "q = (1/21, 1/21, 1/3)", "equivalent_wavevectors": 12, "frequency_cm-1": 17, "speed_km_per_s": 2.1, "lifetime_ps": 46, "percent_of_heat": 1.8}, {"branch": 3, "at": "q = (0, 1/21, 1/3)", "equivalent_wavevectors": 6, "frequency_cm-1": 20, "speed_km_per_s": 3.0, "lifetime_ps": 34, "percent_of_heat": 1.8}, {"branch": 1, "at": "q = (1/21, 1/21, 1/3)", "equivalent_wavevectors": 12, "frequency_cm-1": 16, "speed_km_per_s": 1.8, "lifetime_ps": 49, "percent_of_heat": 1.5}, {"branch": 2, "at": "q = (1/21, 0, 0)", "equivalent_wavevectors": 6, "frequency_cm-1": 9, "speed_km_per_s": 2.1, "lifetime_ps": 57, "percent_of_heat": 1.5}], "heat_capacity_weighted_anharmonic_linewidth_percent_of_frequency": 2.5, "cubic_forces_at_classical_thermal_displacements_percent_of_harmonic": 21, "four_phonon_percent_of_heat_carrying_phonons_scattering": 20, "tunnelling_percent_of_conductivity": 4}, "ground_state": {"method": "r²SCAN+rVV10", "program": "our DFT code", "energy_above_hull_meV_per_atom": 0, "magnetic_order_without_4f_moments": "none"}, "notes_on_the_results": {"notes": ["The conductivity would be 32% higher without four-phonon scattering, and 1% lower in the relaxation-time approximation.", "Our own correction for the longest sound waves, which phono3py's mesh samples poorly, gives 8% of the conductivity.", "The grains' walls are taken to scatter every phonon. The conductivity in grains includes 0.07 W/(m K) of tunnelling, which was calculated again with the walls' scattering added to the modes' widths. The values by axis within one grain include tunnelling.", "Tunnelling isn't calculated again for the mean values without four-phonon scattering and with one isotope of each element, but is held at 0.07 W/(m K).", "By the fitted force constants, the lowest optical mode at Γ is 44 cm⁻¹, moving the atoms mostly perpendicular to c, with 60% of its kinetic energy on Tl, 25% on Tb and 15% on Se; and the lowest mode of the waves that double the cell, at q = (0, 0, 3/2), is 34 cm⁻¹, moving the atoms mostly perpendicular to c, with 99% of its kinetic energy on Tl. Under 40 cm⁻¹ the fit can be off by tens of cm⁻¹, and can hide a weak instability. A mode can be low because its atoms are heavy, so these shares needn't show which atom is held most loosely.", "A separate calculation of its harmonic spectrum, by frozen waves, found no imaginary mode at its own wavevectors."]}, "run_times": {"this_property": ["Drawing of randomly displaced supercells: 1 s on 4 vCPUs (Intel Xeon).", "Our DFT code, r²SCAN+rVV10 single point, 46 runs: from 8 s (24 atoms, 12 k-points) to 31 s (32 atoms, 24 k-points) on 16 vCPUs (AMD EPYC), summing to 11 min.", "Our DFT code, r²SCAN+rVV10 single point, 66 runs: from 7 s (16 atoms, 2×2×2 k-mesh) to 44 s (28 atoms, 8 k-points) on 4 vCPUs (AMD EPYC), summing to 23 min.", "Our DFT code, r²SCAN DFPT permittivity and Born charges with their ground state (4 atoms, 196 k-points, 256-point k-mesh for the field's response in a reduced basis, 2,376-point k-mesh for the sum of the electric susceptibility): 4.0 min on 4 vCPUs (AMD EPYC).", "phono3py and FourPhonon, phonon Boltzmann transport with three-phonon scattering and randomly sampled four-phonon processes, after a fit of force constants to given forces (4 atoms, 3,969 three-phonon q-points): 3.0 min on 16 vCPUs (AMD EPYC).", "Together these used 5.5 vCPU-hours."]}}